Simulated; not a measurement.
{"formula": "RbTl(BF4)2", "space_group": "R-3m", "property": "relaxed structure and formation energy", "method": {"name": "r²SCAN", "program": "our DFT code", "known_error": "On oxides and halides in our tests, it missed measured formation enthalpies by 0.07 eV per atom and volumes by 1% on average. Its competing phases and elements may have used any of our builds. Put on one zero, their energies agreed within 0.13 meV per atom in nine of ten, but about one magnetic run in fifty ended in another state."}, "notes": ["The values with spin–orbit coupling rest on a further run, with no atom moved. All the others leave it out. In our tests on six compounds, our DFT code and VASP differed by 0.01 eV per atom on average in the coupling's effect on the formation energy.", "The hull is built from a list of measured and predicted phases of these elements, in the same method. Most of those were relaxed by a learned potential and then loosely by DFT, which in a few left the potential's cell as it was.", "Without spin–orbit coupling, which lowers free atoms of Tl, Pb, Bi and Po, the cohesive energy is too high.", "A label such as F1 counts that element's sites, in the structure's order.", "The formation energy is relative to bcc Rb, hcp Tl, α-rhombohedral B and F₂ molecules.", "Our list of phases has no other structure of this formula, so none was compared.", "Without spin–orbit coupling, the gap in r²SCAN of a halide of Tl or Pb is typically about 10% too narrow.", "With spin–orbit coupling a gap in r²SCAN is usually too narrow, so it needn't be nearer the real one than the gap without."], "values": {"formation_energy_eV_per_atom": -3.032, "energy_above_hull_meV_per_atom": 11, "cohesive_energy_eV_per_atom": 4.89, "band_gap_eV": 6.35, "gap_is_direct": false, "least_direct_gap_eV": 6.89, "density_g_per_cm3": 4.1, "volume_Å3_per_atom": 15.63, "magnetic_order": "none", "formation_energy_with_spin_orbit_eV_per_atom": -3.015, "band_gap_with_spin_orbit_eV": 6.03, "least_direct_gap_with_spin_orbit_eV": 6.51, "dimensions_of_bonding": 3, "is_polar": false, "nearest_neighbours_Å": {"B–F": 1.4, "Rb–F": 2.88, "Tl–F": 3.08}, "neighbours": {"Rb": "12 F (6 at 2.88 and 6 at 3.10 Å)", "Tl": "12 F at 3.08 Å", "B": "4 F at 1.40 Å", "F1": "1 B at 1.40 Å and 3 Rb at 3.10 Å", "F2": "1 B at 1.40 Å, 1 Rb at 2.88 Å and 2 Tl at 3.08 Å"}, "lowest_mixture_of_other_formulas": [{"formula": "RbBF4", "space_group": "Pnma", "share_of_atoms": 0.5, "formation_energy_eV_per_atom": -3.255, "structure_is_from": "the Materials Project"}, {"formula": "TlBF4", "space_group": "Pnma", "share_of_atoms": 0.5, "formation_energy_eV_per_atom": -2.831, "structure_is_from": "the Materials Project"}], "energy_above_that_mixture_meV_per_atom": 11}, "structure": {"cell": {"a": 5.317, "c": 22.977}, "sites": [["Rb", "3a", 0, 0, 0], ["Tl", "3b", 0, 0, 0.5], ["B", "6c", 0, 0, 0.2539], ["F", "6c", 0, 0, 0.315], ["F", "18h", 0.1435, 0.8565, 0.7665]], "relaxed_in": "r²SCAN", "before_relaxation": {"source": "a calculated one, made by putting other elements into a structure from the Materials Project or the Crystallography Open Database and relaxing it with the learned potential PET-OMat", "space_group": "R-3", "cell": {"a": 5.358, "c": 25.463}, "sites": [["Rb", "3a", 0, 0, 0], ["Tl", "3b", 0, 0, 0.5], ["B", "6c", 0, 0, 0.2558], ["F", "6c", 0, 0, 0.3115], ["F", "18f", 0.0561, 0.4583, 0.4294]]}}, "notes_on_the_results": {"notes": ["DFT reaches this structure both by itself and after a learned potential has taken the relaxation's first steps. No distortion of lower symmetry was looked for, except any that an order of spins or orbitals brings, so the crystal may be unstable against one.", "The crystal's relaxation began in space group R-3 with 12 atoms in the primitive cell, and ended within 0.03 Å of the higher symmetry of space group R-3m.", "Through its 12 F, Tl shares edges with 6 Tl and 6 B. Through its 4 F, B shares edges with 3 Tl. That count leaves out Rb.", "No moments survive from a start with parallel spins.", "The band gap is indirect, from a point near k = (0.31, 0.35, 0.13) to the zone-boundary point k = (0, 0, 1.5). The least direct gap lies at the zone-boundary point k = (0, 0, 1.5). Here k is in the reciprocal axes of the conventional cell."]}, "run_times": {"relaxation_and_ground_state": ["The learned potential PET-MAD, first guess at the structure, which DFT may not use (12 atoms): 11 s on 4 vCPUs (AMD EPYC).", "Our DFT code, r²SCAN single point, 3 runs (12 atoms): from 5 s (49 k-points, spin-polarised) to 7 s (32 k-points) on 4 vCPUs (Intel Xeon), summing to 18 s.", "Our DFT code, r²SCAN relaxation, 4 runs (12 atoms): from 6 s (32 k-points, 2 steps) to 12 s (49 k-points, 8 steps) on 4 vCPUs, summing to 35 s.", "Our DFT code, r²SCAN relaxation (12 atoms, 196 k-points, 2 steps): 5 s on 16 vCPUs (Intel Xeon).", "Our DFT code, r²SCAN single point with band energies, 3 runs (12 atoms, 49 k-points): from 5 s (bands at 34 k-points) to 8 s (bands at 28 k-points) on 4 vCPUs, summing to 19 s.", "Our DFT code, r²SCAN+SOC single point with band energies, 2 runs (12 atoms, 32 k-points): 7 s (bands at 11 k-points) and 12 s (with a search for the band edges over many further k-points) on 16 vCPUs (Intel Xeon).", "Together these used 12 vCPU-minutes."]}}